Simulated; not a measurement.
{"formula": "CsB7O10(OH)2", "space_group": "C2/c", "property": "refractive index and optical absorption", "method": {"name": "r²SCAN by independent particles, moved to HSE06's gap, without excitons, local fields, phonons or spin–orbit coupling", "program": "dft", "known_error": "In our tests on 54 crystals with direct gaps over 1.2 eV, it missed the refractive index measured below the gap by 3% on average, while Abbe numbers were about a quarter too high, and absorption near the edge was often only half the measured."}, "notes": ["The onsets share the error of HSE06's gap. In our tests on 19 crystals other than halides to which it gave over 6 eV, HSE06 missed the measured gap, mostly an edge of absorption, by 0.65 eV on average, and was usually too narrow.", "The remaining notes are on the crystal's structure and ground state.", "The gap in r²SCAN is typically 20 to 30% too narrow, by our tests."], "structure": {"cell": {"a": 9.111, "b": 9.582, "c": 11.967, "beta": 97.97}, "sites": [["Cs", "4e", 0, 0.1874, 0.25], ["H", "8f", 0.1438, 0.4619, 0.8083], ["B", "4e", 0, 0.7785, 0.25], ["B", "8f", 0.078, 0.1631, 0.9485], ["B", "8f", 0.1096, 0.3359, 0.5952], ["B", "8f", 0.2241, 0.4976, 0.4659], ["O", "8f", 0.0136, 0.2648, 0.5155], ["O", "8f", 0.0767, 0.134, 0.8389], ["O", "8f", 0.1109, 0.3135, 0.7069], ["O", "8f", 0.1321, 0.4718, 0.3686], ["O", "8f", 0.1665, 0.0967, 0.0351], ["O", "8f", 0.212, 0.4269, 0.5632]], "relaxed_in": "r²SCAN", "starting_structure": "a measured one from the Crystallography Open Database"}, "values": {"refractive_index_at_long_wavelengths": 1.53, "electronic_permittivity": 2.34, "refractive_index_at_589_nm": 1.54, "refractive_index_at_589_nm_by_polarisation": {"at 6° from a": 1.52, "along b": 1.52, "nearly perpendicular to the ab plane": 1.58}, "birefringence_at_long_wavelengths": 0.064, "birefringence_at_589_nm": 0.066, "abbe_number": 79, "onset_of_direct_absorption_at_1_per_μm_eV": 8.11, "onset_above_band_gap_eV": 0.41, "onset_of_direct_absorption_at_10_per_μm_eV": 8.41, "direct_absorption_at_589_nm_per_μm": 0, "efficiency_of_an_ideal_solar_cell_0.5_μm_thick_by_direct_absorption_percent": 0.0}, "ground_state": {"method": "r²SCAN", "program": "dft", "energy_above_hull_meV_per_atom": 0, "magnetic_order": "none"}, "notes_on_the_results": {"notes": ["Every transition is moved up by 1.14 eV, which makes the least direct gap 7.71 eV, as in HSE06. That is also its band gap, to within 0.02 eV.", "The transition across r²SCAN's least direct gap, at Γ, is forbidden or nearly so: its Kane energy 2|p|²/m is under 0.01 eV. The first transition at that point whose mean Kane energy is 1 eV or more lies 0.31 eV higher.", "Direct absorption that is under 1 per μm, but can still matter in a thick piece, begins at the least direct gap of 7.71 eV.", "Some polarisation reaches 1 per μm at 8.03 eV, and at 8.35 eV all of them do, a spread of 0.32 eV. The first polarisation lies along b and the last at 40° from c, 90° apart.", "Up to 15 eV, the mean ε₂, smoothed, has peaks of 2.4 at 9.5 eV and 2.1 at 12.1 eV."]}, "run_times": {"this_property": ["HSE06 single point with band energies (44 atoms, 12 k-points, bands at 4 k-points): 34 s on 16 vCPUs (AMD EPYC).", "r²SCAN single point with independent-particle optics, 2 runs (44 atoms, 36 k-points): 15 s (1 k-point for the optics, 90 empty bands) and 4.9 min (133 empty bands) on 16 vCPUs (AMD EPYC).", "Together these used 91 vCPU-minutes."]}}